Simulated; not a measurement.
{"formula": "CdZnO2", "space_group": "R3m", "property": "band gap under pressure", "method": {"name": "r²SCAN, from cells of slightly less and more volume with the shape and atoms relaxed, at 0 K", "program": "dft", "known_error": "In our tests of r²SCAN on nine mostly stiff crystals without moments, the gap's dE/d ln V was on average 1.0 eV from the measured one and its dE/dP 7 meV per GPa, though a soft crystal's error per GPa can be many times that."}, "notes": ["The remaining notes are on the crystal's structure and ground state.", "The gap of an oxide of Zn, Cd, In or tetravalent Sn in r²SCAN is often half the real one."], "caution": "Some of these results are doubtful; see the notes after them.", "structure": {"cell": {"a": 3.363, "c": 17.013}, "sites": [["Cd", "3a", 0, 0, 0], ["Zn", "3a", 0, 0, 0.4973], ["O", "3a", 0, 0, 0.1288], ["O", "3a", 0, 0, 0.611]], "relaxed_in": "r²SCAN", "starting_structure": "a calculated one from the Alexandria database"}, "values": {"gap_slope_with_pressure_meV_per_GPa": 1.0, "gap_slope_with_log_volume_eV": -0.12, "least_direct_gap_slope_with_log_volume_eV": -0.12, "hydrostatic_bulk_modulus_GPa": 119}, "ground_state": {"method": "r²SCAN", "program": "dft", "energy_above_hull_meV_per_atom": 100, "band_gap_eV": 0.37, "magnetic_order": "none"}, "notes_on_the_results": {"notes": ["With 1% less and more volume (steps of 0.01 in ln V), and the shape and atoms relaxed, the pressure changes by +1.21 and −1.16 GPa, which is a bulk modulus of 119 GPa. Each 1% of volume changes a by 0.41% and c by 0.18%.", "The r²SCAN gap changes by +1 meV when squeezed and by −1 meV when stretched, so dE/d ln V is −0.12 eV and dE/dP is 1.0 meV per GPa.", "The gap stays direct, so the least direct gap has nearly the same slope.", "A slope of under 1 eV in the volume is within the method's error, so even its sign is unsure.", "The remaining notes are on the crystal's structure and ground state.", "Another structure of this formula, one from Alexandria in space group Pna2_1, lies 59 meV per atom below the crystal."]}, "run_times": {"this_property": ["r²SCAN relaxation in a fixed cell, 5 runs (4 atoms, 864 k-points): from 7 s to 17 s (both of those: 2 steps) on 4 vCPUs, summing to 51 s.", "r²SCAN single point with band energies, 3 runs (4 atoms, 500 k-points, bands at 59 k-points): 5 s each on 4 vCPUs (AMD EPYC), summing to 15 s.", "Together these used 4.4 vCPU-minutes."]}}